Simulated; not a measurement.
{"formula": "Ba7CuFe6F34", "space_group": "C2/m", "property": "refractive index and optical absorption", "method": {"name": "r²SCAN+U by independent particles, moved to HSE06's gap, without excitons, local fields, phonons or spin–orbit coupling", "program": "dft", "known_error": "We have no test on magnets, and in our tests on 54 other crystals with direct gaps over 1.2 eV, it missed the refractive index measured below the gap by 3% on average."}, "notes": ["The onsets share the error of HSE06's gap. In our tests on 44 magnetic insulators of 3d metals, HSE06 missed the measured gap, mostly an edge of absorption, by 0.7 eV on average, and was usually too wide.", "Coordinates of k are in the reciprocal axes of the conventional cell.", "The remaining notes are on the crystal's structure and ground state.", "r²SCAN+U can choose the wrong magnetic order, or give one to a crystal that really has none."], "caution": "Some of these results are doubtful; see the notes after them.", "values": {"refractive_index_at_long_wavelengths": 1.5, "electronic_permittivity": 2.25, "refractive_index_at_589_nm": 1.51, "birefringence_at_long_wavelengths": 0.007, "birefringence_at_589_nm": 0.007, "abbe_number": 76, "onset_of_direct_absorption_at_1_per_μm_eV": 6.0, "onset_above_band_gap_eV": 1.48, "onset_of_direct_absorption_at_10_per_μm_eV": 7.71, "direct_absorption_at_589_nm_per_μm": 0, "efficiency_of_an_ideal_solar_cell_0.5_μm_thick_by_direct_absorption_percent": 0.0}, "structure": {"cell": {"a": 17.004, "b": 11.378, "c": 7.681, "beta": 101.55}, "sites": [["Ba", "2a", 0, 0, 0], ["Ba", "4i", 0.2642, 0, 0.1308], ["Ba", "8j", 0.1405, 0.299, 0.3004], ["Cu", "2d", 0, 0.5, 0.5], ["Fe", "4i", 0.1743, 0, 0.5417], ["Fe", "8j", 0.1097, 0.2438, 0.8007], ["F", "4i", 0.1131, 0, 0.3033], ["F", "4i", 0.2541, 0, 0.7612], ["F", "4i", 0.441, 0, 0.6781], ["F", "8j", -0.0002, 0.2051, 0.2012], ["F", "8j", 0.0848, 0.3631, 0.6136], ["F", "8j", 0.1086, 0.1237, 0.612], ["F", "8j", 0.1196, 0.3688, 0.9706], ["F", "8j", 0.134, 0.1305, 0.9962], ["F", "8j", 0.222, 0.2603, 0.8045], ["F", "8j", 0.2392, 0.1182, 0.4547]], "relaxed_in": "r²SCAN+U (U = 2.5 eV on Fe)", "starting_structure": "a measured one from the Crystallography Open Database"}, "ground_state": {"method": "r²SCAN+U", "program": "dft", "energy_above_hull_meV_per_atom": 0, "magnetic_order": "ferrimagnetic", "kind_of_order_is_decided_in_this_method": false}, "notes_on_the_results": {"notes": ["Every transition is moved up by 2.89 eV, which makes the least direct gap 4.52 eV, as in HSE06. That is also its band gap.", "The transition across r²SCAN+U's least direct gap, at the zone-boundary point k = (0, 0, 0.5), is forbidden or nearly so: its Kane energy 2|p|²/m is under 0.01 eV. No transition at that point up to 3.0 eV higher has a mean Kane energy of 1 eV.", "Direct absorption that is under 1 per μm, but can still matter in a thick piece, begins at the least direct gap of 4.52 eV.", "Some polarisation reaches 1 per μm at 6.00 eV, and at 6.73 eV all of them do, a spread of 0.74 eV. The first polarisation lies at 37° from a and the last at 14° from a, 51° apart. In between, the strongest absorption falls back to 0.03 per μm, at 6.64 eV.", "Up to 12 eV, the mean ε₂, smoothed, has peaks of 1.5 at 8.3 eV and 1.2 at 10.7 eV.", "The shift exceeds the gap that it corrects, so the strength of the absorption near the edge is uncertain. Where that absorption is strong, the index is uncertain too, even at long wavelengths. In a magnet one shift for all transitions is crude, and those within an ion's own shell, which colour many such crystals, are missing.", "The remaining notes are on the crystal's structure and ground state.", "The magnetic order is undecided, since the lowest states are too close to rank with confidence.", "The crystal has moments on Cu, which has no U, and in our tests on such compounds the gap in r²SCAN+U was typically a third of HSE06's."]}, "run_times": {"this_property": ["HSE06 single point with band energies (48 atoms, 12 k-points, bands at 3 k-points, spin-polarised): 1.7 min on 32 vCPUs (AMD EPYC).", "r²SCAN+U single point with independent-particle optics, 2 runs (48 atoms, 64 k-points, spin-polarised): 5.9 min (1 k-point for the optics, 135 empty bands) and 52 min (216 empty bands) on 16 vCPUs (AMD EPYC).", "Together these used 16 vCPU-hours."]}}